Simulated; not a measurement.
{"subject": "Diffusion of one Ag adatom on one layer of pseudomorphic Ag on Mo(110)", "series": ["Adatoms on one layer of pseudomorphic Ag on Mo(110), in which the adatom changes", "Ag adatoms on Mo(110), with a pseudomorphic cap beneath them, in which the cap changes"], "substrate": "The cell has Ag₁₆Mo₄₈ and one adatom, in 10.89 × 10.89 Å at 109°, and is 22.2 Å high. It was cut from the bcc crystal (a = 3.143 Å in r²SCAN+rVV10), with close-packed rows along x, and its lowest 32 atoms are held. The added element's arrangement is a chosen model, begun on the sites that continue the metal's own stacking, and wasn't compared with others, such as mixed, clustered or misfitted ones. The clean slab was relaxed in each semilocal method, also from one random shake, after which it distorted by up to 0.29 Å in PBEsol (which lowers the cell by 0.04 eV). Each method keeps its own lowest structure, and the others' began from r²SCAN+rVV10's. No other reconstruction was tried, whatever the real face does.", "method": {"r²SCAN+rVV10": "Plane-wave PAW in the DFT code, with a cutoff of 450 eV (the middle of a smooth one), 3 × 3 k-points centred on Γ, Gaussian smearing of 0.15 eV extrapolated to zero, and a dipole correction. Sites and saddles were run without spin, unless a test of each found a lower magnetic state. Each site and saddle is converged to 0.03 eV/Å on DFT's own forces, and each saddle's DFT curvature along its path is negative or nearly zero, unless a doubt says otherwise. Forces had an SCF tolerance of 1e-6 eV an atom, which is looser than the default. Each energy had the default, and the program's search for lower electronic states.", "PBEsol": "Converged in the same way at its own lattice constant (-0.4%), with a cutoff of 420 eV. Its points began at r²SCAN+rVV10's, and it had no search of its own for other sites or paths.", "RPBE": "Converged in the same way at its own lattice constant (+1.0%), with a cutoff of 420 eV. Its points began at r²SCAN+rVV10's, and it had no search of its own for other sites or paths.", "search": "The learned potential PET-MAD-S v1.6.0 and then PET-OMAD-S v1.0.0, corrected to this case's 10 r²SCAN+rVV10 points, proposed the structures. From 6 unlike places it found 1 site and traced 3 paths between sites, and 6 exchanges with one surface atom, of which DFT followed the lowest if it came within about 0.6 eV of the hops. Every energy here is DFT's, but which sites a saddle joins, and the stability of each point in other directions, rest on that corrected potential. An exchange that DFT didn't follow can still end far below the adatom's lowest site.", "left_out": "The energies have no zero-point or thermal part, and no spin–orbit coupling. The cell is neutral, and the surface has no defects but those named."}, "known_errors": ["No measurement on a strained, capped, alloyed or partly covered metal was compared. Against 87 measured barriers on flat faces, mostly of metals, r²SCAN+rVV10's median error is 26% (0.08 eV), more often too high than too low, which misses our mark of 20%. Between cases that share an adatom or a substrate and differ by over 0.1 eV, it has the right order in 169 of 186 pairs, with a mean error of 47% of the mean difference. The measurements have errors too, and those of different laboratories sometimes differ severalfold. On the 67 that all three have, the median errors are 25% in r²SCAN+rVV10, 26% in PBEsol and 19% in RPBE.", "Against 26 measured adsorption energies of metal atoms, nearly all on metals, r²SCAN+rVV10's median error is 26% (0.53 eV; always guessing the measured median gives 15%), and it binds too strongly in 21. That misses our mark of 10%.", "A harder search from other starts, begun on another potential, was made for 24 random cases of this sort. It changed none of 31 barriers by over 0.03 eV, and 2 more had a value in only one of the searches. Rearranged structures are only met by chance, and it met one over 0.1 eV below the usual search's lowest in 1 of those cases. In one its lowest site was 1.6 eV (20%) higher.", "In 15 random cases on flat metals, two more layers with a finer k-mesh and more vacuum changed barriers by a mean of 0.01 eV (2% of their mean size) and at most 0.03 eV, and adsorption energies by a mean of 0.04 eV (1% or less of their mean size) and at most 0.14 eV. In 1 case the larger cell gave no barrier. In one more the two cells' lowest sites were unlike structures, 2.8 eV apart.", "In 11 random cases on flat metals, a wider cell changed barriers by a mean of 0.01 eV (3% of their mean size) and at most 0.07 eV, and adsorption energies by a mean of 0.04 eV (1% of their mean size) and at most 0.11 eV. In one more the two cells' lowest sites were unlike structures, 1.1 eV apart."], "meanings": "An adsorption energy is from the clean slab and the free atom, and is negative where the atom binds. A barrier for hopping is the highest saddle on the lowest route that was found from the adatom's lowest site to a copy of it, less that site's energy. A structure counts as rearranged, and not as a site, if an atom of the slab has left its place, or if the adatom lies over 2 Å below where it would touch the slab from above (by covalent radii).", "doubts": ["Some of these results are doubtful; see the notes after them."], "energies_eV": {"barrier for hopping, in the easiest direction": {"r²SCAN+rVV10": 0.219, "PBEsol": 0.236, "RPBE": 0.151}, "adsorption energy": {"r²SCAN+rVV10": -2.611, "PBEsol": -2.524, "RPBE": -1.713}}, "agreement_between_methods": ["The barrier for hopping spans 0.085 eV among these 3 methods, or 42% of their mean size.", "The adsorption energy spans 0.898 eV among these 3 methods, or 39% of their mean size.", "They agree on the sign of each energy that more than one of them gives."], "rates_per_second": {"about": "At 25, 100, 250 and 400 °C, for crossing one copy of that saddle from the site that its barrier counts from, by transition-state theory with no tunnelling or recrossing. Every method takes r²SCAN+rVV10's prefactors, which treat the adatom alone, on a held slab, as a quantum harmonic oscillator. The prefactors haven't been checked against measurements, and an error of 0.1 eV in a barrier changes a rate 49-fold at 25 °C and 5.6-fold at 400 °C.", "hopping, in the easiest direction": {"prefactor": "1.5e12, 1.5e12, 1.5e12, 1.5e12 (from vibrations of 1.4, 2.4 and 3.7 THz at the site, and 2.2 and 3.9 THz across the saddle)", "note": "The barrier is under 3 kT from 400 °C in RPBE. The motion is then no longer by separate hops, and the rate is only a scale.", "r²SCAN+rVV10": "2.9e8, 1.6e9, 1.1e10, 3.4e10", "PBEsol": "1.5e8, 9.6e8, 7.9e9, 2.5e10", "RPBE": "4.1e9, 1.3e10, 5.2e10, 1.1e11", "fastest_over_slowest": "27, 14, 6.6, 4.3"}}, "routes_in_r²SCAN+rVV10": {"barrier for hopping, in the easiest direction": "Routes of this height span the whole plane. On the corrected potential one of them has 2 moves, of 2.4 and 0.5 Å, and advances by (-0.9, 2.6) Å."}, "sites_and_saddles_in_r²SCAN+rVV10": {"lowest site": {"place": "0.2 Å from a long bridge (the lattice's own site)", "nearest_neighbours_A": "2 Ag at 2.69, 1 Ag at 2.89, 1 Ag at 2.91", "height_over_the_clean_slab's_outermost_atom_A": 2.04, "most_displaced_atom_of_the_slab": "Ag, by 0.32 Å", "adatom's_Bader_charge_e": -0.01, "adatom's_Hirshfeld_moment_muB": 0.0, "change_in_the_work_function_eV": -0.18, "atoms_around_the_adatom_A": "Ag 0.00 0.00 0.00; Ag -1.01 -1.38 -2.08; Ag 0.97 1.41 -2.08; Ag 1.71 -1.21 -1.98; Ag -1.75 1.24 -1.96; Ag -0.02 -3.91 -2.02; Ag 3.68 1.32 -2.02; Ag -3.72 -1.30 -2.03; Ag -0.02 3.94 -2.03; Mo -0.19 0.14 -4.43"}, "saddle of the hop": {"energy_over_the_lowest_site_eV": 0.219, "place": "a short bridge", "nearest_neighbours_A": "2 Ag at 2.66", "height_over_the_clean_slab's_outermost_atom_A": 2.17, "most_displaced_atom_of_the_slab": "Ag, by 0.15 Å", "adatom's_Bader_charge_e": 0.0, "adatom's_Hirshfeld_moment_muB": 0.0, "change_in_the_work_function_eV": -0.23, "adatom's_rough_share_of_the_motion_along_the_path": 0.94, "atoms_around_the_adatom_A": "Ag 0.00 0.00 0.00; Ag 1.41 -0.06 -2.25; Ag -1.41 0.07 -2.25; Ag -0.43 -2.46 -2.07; Ag 0.43 2.46 -2.07; Ag 2.29 -2.64 -2.15; Ag -2.29 2.64 -2.15"}}, "clean_surface": {"work_function_eV": {"r²SCAN+rVV10": 4.49, "PBEsol": 4.59, "RPBE": 4.25}, "top_layer's_d_band_centre_from_the_Fermi_level_eV": {"r²SCAN+rVV10": {"Ag": -4.49}}}, "free_atom": {"moment_muB": {"r²SCAN+rVV10": 1.0, "PBEsol": 1.0, "RPBE": 1.0}}, "notes_on_the_results": {"doubts": ["The clean slab takes another structure in PBEsol than in r²SCAN+rVV10, so their values are for unlike surfaces."]}, "run_times": ["r²SCAN+rVV10 relaxation of a bulk metal in the DFT code (1 atoms): 9 s on 8 vCPUs (AMD EPYC).", "r²SCAN+rVV10 relaxation of a clean slab (64 atoms): 402 s on 16 vCPUs (AMD EPYC).", "search for sites and paths on the learned potential PET-MAD-S v1.6.0 (65 atoms): 159 s on 8 vCPUs (AMD EPYC).", "r²SCAN+rVV10 single points that steer the search in the DFT code, 2 runs (65 atoms): 119 to 305 s each on 16 vCPUs (AMD EPYC 9755, Intel Xeon).", "search for sites and paths on the learned potential PET-OMAD-S v1.0.0, corrected to the DFT points so far, 2 runs (65 atoms): 209 to 255 s each on 8 vCPUs (AMD EPYC).", "r²SCAN+rVV10 points that settle a minimum, and its search for lower states, in the DFT code (65 atoms): 494 s on 16 vCPUs (Intel Xeon).", "r²SCAN+rVV10 points that settle a saddle, and its search for lower states, in the DFT code (65 atoms): 464 s on 16 vCPUs (AMD EPYC 9R45).", "r²SCAN+rVV10 single point of a clean slab, with the search for lower states, in the DFT code (64 atoms): 471 s on 16 vCPUs (AMD EPYC).", "r²SCAN+rVV10 states of a free atom in the DFT code (1 atoms): 28 s on 8 vCPUs (AMD EPYC).", "r²SCAN+rVV10 single points for the adatom's vibrations in the DFT code, 2 runs (65 atoms): 250 to 387 s each on 16 vCPUs (Intel Xeon).", "PBEsol relaxation of a bulk metal in the DFT code (1 atoms): 7 s on 8 vCPUs (AMD EPYC).", "PBEsol relaxation of a clean slab, 2 runs (64 atoms): 22 to 222 s each on 16 vCPUs (AMD EPYC).", "PBEsol single point of a clean slab, with the search for lower states, in the DFT code (64 atoms): 315 s on 16 vCPUs (AMD EPYC).", "PBEsol states of a free atom in the DFT code (1 atoms): 9 s on 8 vCPUs (AMD EPYC).", "PBEsol points that settle a minimum, and its search for lower states, in the DFT code (65 atoms): 199 s on 16 vCPUs (AMD EPYC).", "PBEsol points that settle a saddle, and its search for lower states, in the DFT code (65 atoms): 308 s on 16 vCPUs (Intel Xeon).", "RPBE relaxation of a bulk metal in the DFT code (1 atoms): 7 s on 8 vCPUs (AMD EPYC).", "RPBE relaxation of a clean slab, 2 runs (64 atoms): 25 to 215 s each on 16 vCPUs (AMD EPYC).", "RPBE single point of a clean slab, with the search for lower states, in the DFT code (64 atoms): 284 s on 16 vCPUs (AMD EPYC).", "RPBE states of a free atom in the DFT code (1 atoms): 10 s on 8 vCPUs (AMD EPYC).", "RPBE points that settle a minimum, and its search for lower states, in the DFT code (65 atoms): 517 s on 16 vCPUs (Intel Xeon).", "RPBE points that settle a saddle, and its search for lower states, in the DFT code (65 atoms): 628 s on 16 vCPUs (AMD EPYC 9755)."]}